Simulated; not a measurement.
{"formula": "CuNi4InSe8", "space_group": "F-43m", "property": "relaxed structure and formation energy", "method": {"name": "r²SCAN", "program": "dft", "known_error": "On magnetic metals in our tests, it missed measured formation enthalpies by 0.08 eV per atom and volumes by 2% on average. Its competing phases and elements may have used any of our builds. Put on one zero, their energies agreed within 0.13 meV per atom in nine of ten, but about one magnetic run in fifty ended in another state."}, "notes": ["A learned potential took the relaxation's first steps, and DFT finished it. No distortion of lower symmetry was looked for, except any that an order of spins or orbitals brings, so the crystal may be unstable against one.", "The hull is built from a list of measured and predicted phases of these elements, in the same method. Most of those were relaxed by a learned potential and then loosely by DFT, which in a few left the potential's cell as it was.", "In our tests the cohesive energies of 22 transition metals missed by 0.4 eV per atom on average, and a compound carries its elements' errors in proportion.", "The states at the Fermi level are averaged over about 0.1 eV.", "A label such as Se1 counts that element's sites, in the structure's order.", "Our list of phases has no other structure of this formula, so none was compared.", "Without a U, r²SCAN can turn an insulating sulfide or selenide with moments into a metal, as r²SCAN did GaV₄S₈ in our tests, though most such metals had no gap in HSE06 either.", "r²SCAN can give a metal moments that are too large, or that the real one lacks, and can choose the wrong order."], "caution": "Some of these results are doubtful; see the notes after them.", "structure": {"cell": {"a": 10.366}, "sites": [["Cu", "4a", 0, 0, 0], ["Ni", "16e", 0.6278, 0.6278, 0.6278], ["In", "4c", 0.25, 0.25, 0.25], ["Se", "16e", 0.3918, 0.3918, 0.3918], ["Se", "16e", 0.8644, 0.8644, 0.8644]], "relaxed_in": "r²SCAN", "before_relaxation": {"source": "a calculated one from the Open Quantum Materials Database", "space_group": "F-43m", "cell": {"a": 10.41}, "sites": [["Cu", "4a", 0, 0, 0], ["Ni", "16e", 0.6282, 0.6282, 0.6282], ["In", "4c", 0.25, 0.25, 0.25], ["Se", "16e", 0.3941, 0.3941, 0.3941], ["Se", "16e", 0.8625, 0.8625, 0.8625]]}}, "values": {"formation_energy_eV_per_atom": -0.363, "energy_above_hull_meV_per_atom": 51, "cohesive_energy_eV_per_atom": 3.59, "band_gap_eV": 0.0, "states_at_fermi_level_per_eV_per_atom": 0.36, "unenhanced_sommerfeld_coefficient_mJ_per_K2_per_mol_of_atoms": 0.84, "density_g_per_cm3": 6.23, "volume_Å3_per_atom": 19.89, "magnetic_order": "ferromagnetic", "kind_of_order_is_decided_in_this_method": true, "net_moment_μB_per_formula_unit": 4.0, "dimensions_of_bonding": 3, "is_polar": false, "nearest_neighbours_Å": {"Cu–Se": 2.44, "Ni–Se": 2.46, "In–Se": 2.55}, "neighbours": {"Cu": "4 Se at 2.44 Å [CuSe₄ tetrahedron]", "Ni": "6 Se at 2.46 Å [NiSe₆ octahedron, angles 80 to 97°]", "In": "4 Se at 2.55 Å [InSe₄ tetrahedron]", "Se1": "3 Ni at 2.46 Å and 1 In at 2.55 Å", "Se2": "1 Cu at 2.44 Å and 3 Ni at 2.46 Å"}, "shortest_distances_of_other_pairs_Å": {"Ni–Ni": 3.58}, "lowest_mixture_of_other_formulas": [{"formula": "Ni3Se4", "space_group": "Fd-3m", "share_of_atoms": 0.4, "formation_energy_eV_per_atom": -0.368, "structure_is_from": "the Materials Project"}, {"formula": "CuNi2Se4", "space_group": "Fd-3m", "share_of_atoms": 0.4, "formation_energy_eV_per_atom": -0.337, "structure_is_from": "Alexandria"}, {"formula": "CuIn5Se8", "space_group": "C2", "share_of_atoms": 0.2, "formation_energy_eV_per_atom": -0.659, "structure_is_by_analogy": true}], "energy_above_that_mixture_meV_per_atom": 51}, "notes_on_the_results": {"notes": ["Through its 4 Se, Cu shares corners with 12 Ni. Through its 6 Se, Ni shares edges with 6 Ni, and corners with 3 Cu and 3 In. Through its 4 Se, In shares corners with 12 Ni.", "The formation energy is relative to fcc Cu, ferromagnetic fcc Ni, tetragonal In and trigonal Se.", "The Ni ions lie on a symmetry axis and, by a rough count from the net moment, may have their d level partly filled, and no run started from a Jahn–Teller distortion that alternates from ion to ion. So r²SCAN could have missed a gap that needs such a distortion, or an order of the orbitals or charges."]}, "run_times": {"relaxation_and_ground_state": ["The learned potential PET-OMat, first guess at the structure, which DFT may not use (14 atoms): 11 s on 4 vCPUs (AMD EPYC).", "r²SCAN single point, 5 runs (14 atoms): from 21 s (5×5×5 k-mesh, light settings) to 97 s (7×7×7 k-mesh, spin-polarised) on 4 vCPUs (Intel Xeon), summing to 4.0 min.", "r²SCAN single point, 7 runs (spin-polarised): from 18 s (14 atoms, 5×5×5 k-mesh, light settings) to 89 s (28 atoms, 216 k-points) on 16 vCPUs (Intel Xeon), summing to 5.0 min.", "r²SCAN relaxation, 2 runs (spin-polarised): 18 s (14 atoms, 5×5×5 k-mesh, 5 steps) and 68 s (28 atoms, 72 k-points, 6 steps) on 16 vCPUs (Intel Xeon).", "r²SCAN single point with band energies, 2 runs (14 atoms, 432 k-points, spin-polarised): 51 s (bands at 17 k-points) and 78 s (bands at 47 k-points) on 16 vCPUs (Intel Xeon).", "Together these used 2.6 vCPU-hours."]}}